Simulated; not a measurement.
{"formula": "MgPuN2", "space_group": "C2/m", "property": "altermagnetism and spin splitting", "method": {"name": "r²SCAN", "program": "dft", "known_error": "Its classing of a given order agreed with a second analysis for all 137 antiferromagnets in our tests, so it is as sure as the calculated order and structure."}, "notes": ["These values belong to the calculated collinear order, which may well not be the real one, and another order would have others.", "The values leave out spin–orbit coupling.", "The remaining notes are on the crystal's structure and ground state.", "A partly filled 5f shell has several states in r²SCAN, and a calculation can end in one that is up to 0.1 eV per atom above the lowest, with another gap and another ranking of the magnetic orders. An order of the 5f electrons can distort a crystal far more here than it really does: in our tests it strained a cubic one by 3.5%.", "The moments on plutonium are the spins alone, without the orbital moment, which opposes the spin and is usually as large or larger. The real moments on plutonium, and their order, may be quite different, or they may vanish.", "r²SCAN puts the filled 5f levels of plutonium too high and the empty ones too low, so the real gap may be much wider than r²SCAN's.", "r²SCAN can choose the wrong magnetic order, or give one to a crystal that really has none."], "caution": "The crystal's structure or ground state is in some doubt; see the notes after the results.", "structure": {"cell": {"a": 11.429, "b": 4.422, "c": 4.694, "beta": 113.75}, "sites": [["Mg", "4i", 0.1577, 0, 0.4088], ["Pu", "4i", 0.3804, 0, 0.129], ["N", "4i", 0.1575, 0, 0.9115], ["N", "4i", 0.375, 0, 0.6258]], "relaxed_in": "r²SCAN", "starting_structure": "a calculated one from the Alexandria database"}, "values": {"is_altermagnet": false, "largest_spin_moment_within_a_sphere_μB": 3.58}, "ground_state": {"method": "r²SCAN", "program": "dft", "energy_above_hull_meV_per_atom": 0, "magnetic_order": "antiferromagnetic"}, "notes_on_the_results": {"notes": ["In the calculated order, spins are parallel out to 3.41 Å, and opposed in all of the Pu–Pu pairs at 3.45 Å and in none at 3.51 Å. The real crystal's pattern can be another.", "It isn't an altermagnet, since a translation takes one spin's atoms to the other's, which makes the two spins' bands the same at every k-point. None of the orders that were searched is one.", "The remaining notes are on the crystal's structure and ground state.", "The crystal's structure is within 0.1 Å of space group Imma.", "The crystal's relaxation began in space group I4_1/amd with 8 atoms in the primitive cell, and didn't keep that symmetry.", "The pattern of the opposed spins is in doubt, since the order that was lowest in rougher runs seems to lack a change of structure by which the ground state gained.", "Against the structure on which the magnetic orders were first compared, the lowest one's relaxation strains the crystal by up to 3.1% and shifts atoms by up to 0.34 Å."]}}